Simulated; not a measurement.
{"formula": "C4H6N4O8", "space_group": "P-1", "property": "relaxed structure and formation energy", "method": {"name": "r²SCAN+rVV10", "program": "dft", "known_error": "On molecular and organic crystals with hydrogen in our tests, none with a Hubbard U, it put 14 formation energies 0.1 eV per atom below their measured enthalpies, and made volumes 5% too small, on average. Its competing phases and elements may have used any of our builds. Put on one zero, their energies agreed within 0.13 meV per atom in nine of ten, but about one magnetic run in fifty ended in another state."}, "notes": ["The hull is built from a list of measured and predicted phases of these elements, in the same method. Most of those were relaxed by a learned potential and then loosely by DFT, which in a few left the potential's cell as it was.", "The formation energy leaves out zero-point energy, which matters with so much hydrogen.", "The cohesive energy is relative to free atoms, and not to free molecules.", "An organic compound can lie far above the hull and still keep, since its bonds change only over high barriers.", "The groups are judged by their atoms' distances, and leave out bonds to metals.", "A label such as C1 counts that element's sites, in the structure's order.", "The formation energy is relative to graphite, H₂ molecules, O₂ molecules and N₂ molecules.", "Our list of phases has no other structure of this formula, so none was compared.", "In a crystal of molecules, the gap in r²SCAN+rVV10 was typically 35 to 45% narrower than by G₀W₀ in our tests."], "values": {"formation_energy_eV_per_atom": -0.191, "energy_above_hull_meV_per_atom": 759, "cohesive_energy_eV_per_atom": 4.14, "band_gap_eV": 3.72, "gap_is_direct": false, "least_direct_gap_eV": 3.79, "density_g_per_cm3": 1.86, "volume_Å3_per_atom": 9.67, "magnetic_order": "none", "covalent_groups_of_non_metals_per_formula_unit": {"C4H6N4O8": 1}, "dimensions_of_bonding": 0, "is_polar": false, "nearest_neighbours_Å": {"C–H": 1.09, "O–N": 1.21, "C–C": 1.51}, "neighbours": {"C1 and C2": "3 H at 1.09 Å and 1 C at 1.51 Å", "C3 and C4": "2 C at 1.51 to 1.54 Å and 2 N at 1.55 to 1.58 Å", "H1, H2, H3, H4, H5 and H6": "1 C at 1.09 Å", "O1, O2, O3, O4, O5, O6, O7 and O8": "1 N at 1.21 to 1.22 Å", "N1, N2, N3 and N4": "2 O at 1.21 to 1.22 Å (126 to 127° apart) and 1 C at 1.55 to 1.58 Å"}, "lowest_mixture_of_other_formulas": [{"formula": "NH4HCO3", "space_group": "Pccn", "share_of_atoms": 0.455, "formation_energy_eV_per_atom": -0.965, "structure_is_from": "the Materials Project"}, {"formula": "CO2", "space_group": "Pa-3", "share_of_atoms": 0.273, "formation_energy_eV_per_atom": -1.384, "structure_is_from": "the Materials Project"}, {"formula": "C3H3O3N3", "space_group": "C2/c", "share_of_atoms": 0.182, "formation_energy_eV_per_atom": -0.711, "structure_is_from": "the Materials Project"}, {"formula": "N2", "space_group": "P4_2/mnm", "share_of_atoms": 0.091, "formation_energy_eV_per_atom": -0.047, "structure_is_from": "the Materials Project"}], "energy_above_that_mixture_meV_per_atom": 759}, "measured": ["Measured at 297 K: a = 6.152 Å, b = 7.216 Å, c = 11.622 Å, α = 76.17°, β = 76.93° and γ = 69.27° (Koh et al., Acta Crystallographica B, 1995; COD 2101397). The relaxed volume is 8.1% smaller. In the measured cell, the relaxed fractional coordinates put every atom but H within 0.21 Å of its measured place, and every H within 0.29 Å. A measured place of H is often rough, above all where it was found with X-rays, which hardly see H and put it too near the atom that it is bonded to.", "Measured: volume 10.52 Å³/atom (297 K, diffraction)."], "structure": {"cell": {"a": 5.889, "b": 7.085, "c": 11.239, "alpha": 77.47, "beta": 77.4, "gamma": 70.22}, "sites": [["C", "2i", 0.0291, 0.0929, 0.1613], ["C", "2i", 0.0774, 0.6604, 0.6247], ["C", "2i", 0.2226, 0.8075, 0.7742], ["C", "2i", 0.2406, 0.6201, 0.7195], ["H", "2i", 0.027, 0.9626, 0.126], ["H", "2i", 0.0869, 0.1991, 0.0848], ["H", "2i", 0.1104, 0.261, 0.3399], ["H", "2i", 0.0863, 0.516, 0.6021], ["H", "2i", 0.1405, 0.7525, 0.542], ["H", "2i", 0.1572, 0.0409, 0.2268], ["O", "2i", 0.1158, 0.3282, 0.8023], ["O", "2i", 0.1479, 0.0588, 0.599], ["O", "2i", 0.2276, 0.4598, 0.9277], ["O", "2i", 0.3642, 0.8537, 0.9432], ["O", "2i", 0.3868, 0.3655, 0.1701], ["O", "2i", 0.3933, 0.6565, 0.3082], ["O", "2i", 0.4205, 0.37, 0.4308], ["O", "2i", 0.4873, 1.003, 0.6647], ["N", "2i", 0.188, 0.4537, 0.8272], ["N", "2i", 0.2964, 0.9715, 0.6674], ["N", "2i", 0.4172, 0.7586, 0.8588], ["N", "2i", 0.5046, 0.5193, 0.6563]], "relaxed_in": "r²SCAN+rVV10", "before_relaxation": {"source": "a measured one from the Crystallography Open Database", "space_group": "P-1", "cell": {"a": 6.152, "b": 7.216, "c": 11.622, "alpha": 76.17, "beta": 76.93, "gamma": 69.27}, "sites": [["C", "2i", 0.0306, 0.0969, 0.1671], ["C", "2i", 0.0859, 0.6597, 0.6271], ["C", "2i", 0.2164, 0.8042, 0.7728], ["C", "2i", 0.2383, 0.6186, 0.721], ["H", "2i", 0.039, 0.975, 0.145], ["H", "2i", 0.064, 0.192, 0.103], ["H", "2i", 0.075, 0.286, 0.34], ["H", "2i", 0.106, 0.537, 0.604], ["H", "2i", 0.125, 0.744, 0.565], ["H", "2i", 0.135, 0.053, 0.226], ["O", "2i", 0.1009, 0.3435, 0.8029], ["O", "2i", 0.1485, 0.0554, 0.6031], ["O", "2i", 0.2234, 0.4553, 0.9232], ["O", "2i", 0.3369, 0.8479, 0.9391], ["O", "2i", 0.4124, 0.3663, 0.166], ["O", "2i", 0.4124, 0.6575, 0.3006], ["O", "2i", 0.4275, 0.3748, 0.4202], ["O", "2i", 0.4701, 0.9969, 0.6691], ["N", "2i", 0.1827, 0.457, 0.8255], ["N", "2i", 0.288, 0.9655, 0.6713], ["N", "2i", 0.3968, 0.757, 0.857], ["N", "2i", 0.4942, 0.5151, 0.6632]]}}, "notes_on_the_results": {"notes": ["DFT reaches this structure both by itself and after a learned potential has taken the relaxation's first steps. No distortion of lower symmetry was looked for, except any that an order of spins or orbitals brings, so the crystal may be unstable against one.", "Its volume ends 8% smaller than in the measured structure from which it began. The calculation leaves out thermal and zero-point expansion.", "The strongest bonds, judged by their lengths, form separate C₄H₆O₈N₄ groups, and the shortest contact between those is H–O at 2.38 Å. Between atoms other than H it is O–O at 2.76 Å.", "The relaxed crystal is itself among the listed phases, and the Materials Project or the COD lists a sample in its space group.", "No moments survive from a start with parallel spins.", "The band gap is indirect, from a point near k = (0.14, 0, 0.24) to the zone-boundary point k = (0, 0.5, 0). The least direct gap lies at the zone-boundary point k = (0, 0.5, 0). Here k is in the reciprocal axes of the conventional cell."]}, "run_times": {"relaxation_and_ground_state": ["The learned potential PET-MAD, first guess at the structure, which DFT may not use (44 atoms): 34 s on 4 vCPUs (AMD EPYC).", "r²SCAN+rVV10 single point, 2 runs (44 atoms, 24 k-points, spin-polarised): 9 to 12 s each on 16 vCPUs (AMD EPYC).", "r²SCAN+rVV10 relaxation, 4 runs (44 atoms): from 11 s (18 k-points, 5 steps) to 24 s (112 k-points, 2 steps) on 16 vCPUs (AMD EPYC), summing to 72 s.", "r²SCAN+rVV10 single point with band energies, 3 runs (44 atoms, 24 k-points): from 12 s (bands at 39 k-points) to 15 s (bands at 114 k-points) on 16 vCPUs (AMD EPYC), summing to 39 s.", "Together these used 37 vCPU-minutes."]}}